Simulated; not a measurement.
{"formula": "CrSb3(PO4)6", "space_group": "R3", "property": "Bader charges", "method": {"name": "r²SCAN+U (U = 1 eV on Cr), with Bader's analysis of the density", "program": "our DFT code", "known_error": "In our tests on over 100 crystals, our DFT code's and VASP's mean charges of an element differed by 0.01 e in the median, and by about 0.3 e at most, in perchlorates, where our DFT code's match a calculation with all the electrons."}, "notes": ["A Bader charge is not an oxidation state: in a salt it's usually smaller, and in an alloy it also counts how the atoms share the space.", "Our own script averages the atoms' charges, and gives any maximum of the density on a bond between two like atoms of a non-metal or metalloid to those atoms.", "The values leave out spin–orbit coupling.", "The remaining notes are on the crystal's structure and ground state.", "In our tests on oxides, the gap in r²SCAN with a U missed measured ones by 0.5 eV on average, and was about as often too wide as too narrow.", "r²SCAN+U can choose the wrong magnetic order, or give one to a crystal that really has none."], "caution": "The crystal's structure or ground state is in some doubt; see the notes after the results.", "structure": {"cell": {"a": 8.295, "c": 22.232}, "sites": [["Cr", "3a", 0, 0, 0.0054], ["Sb", "3a", 0, 0, 0.2145], ["Sb", "3a", 0, 0, 0.5], ["Sb", "3a", 0, 0, 0.7086], ["P", "9b", 0.0033, 0.2853, 0.1051], ["P", "9b", 0.0016, 0.7127, 0.6085], ["O", "9b", 0.0819, 0.22, 0.7594], ["O", "9b", -0.001, 0.8029, 0.5479], ["O", "9b", 0.0819, 0.2197, 0.0568], ["O", "9b", -0.0271, 0.8034, 0.2687], ["O", "9b", 0.1434, 0.4611, 0.8332], ["O", "9b", 0.1978, 0.7527, 0.3244], ["O", "9b", 0.1938, 0.7527, 0.6223], ["O", "9b", 0.1314, 0.4969, 0.114]], "relaxed_in": "r²SCAN+U (U = 1 eV on Cr)", "starting_structure": "a calculated one from the Materials Project"}, "values": {"mean_charges_e": {"Cr": 2.04, "Sb": 3.31, "P": 3.91, "O": -1.48}, "mean_basin_volumes_Å3": {"Cr": 7.5, "Sb": 8.4, "P": 2.7, "O": 15.7}}, "ground_state": {"method": "r²SCAN+U", "program": "our DFT code", "energy_above_hull_meV_per_atom": 0, "magnetic_order": "ferromagnetic", "kind_of_order_is_decided_in_this_method": false}, "notes_on_the_results": {"notes": ["The basins leave out 4% of the cell, where the density is under 0.001 electrons per bohr³.", "The remaining notes are on the crystal's structure and ground state.", "The crystal's relaxation moved far from the starting structure.", "The magnetic order is undecided, since the lowest states are too close to rank with confidence. The spins lie 8.3 Å or more apart and hardly couple, so they would be paramagnetic at all but the lowest temperatures."]}, "run_times": {"this_property": ["Our DFT code, r²SCAN+U single point with Bader charges (34 atoms, 128 k-points, spin-polarised): 68 s on 16 vCPUs (AMD EPYC)."]}}